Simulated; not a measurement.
{"material": "amorphous Hf₇₆Ti₂₄ oxide", "nominal_atomic_percent": {"Hf": 25.33, "O": 66.67, "Ti": 8.0}, "how_its_cells_were_made": "The learned potential PET-MAD-S 1.6 cooled 6 melts of about 100 atoms (starting temperature 4100 to 4500 K) at 90 to 99 K/ps, with its pressure corrected to DFT's, to 45% of their starting temperature, and then to 300 K in a few ps. VASP, in r²SCAN+rVV10 without spin, then relaxed each glass's atoms and volume at 0 K. Springs kept the hot anions from pairing. So fast a quench leaves more disorder than a real glass has, and the composition may really crystallise or unmix.", "cells": 6, "density": {"method": "The volume that VASP's r²SCAN+rVV10 gave after the learned potential's quench.", "known_error": "It was 4% from the measured density (root mean square) in 45 oxide glasses and dense films.", "g_per_cm3": 8.23}, "thermal_conductivity": {"method": "Calculated by the harmonic theory of Allen and Feldman, in r²SCAN+rVV10 without spin, by our plane-wave PAW DFT code. That relaxed each cell's atoms again at its volume, to 0.003 eV/Å, and found its force constants by perturbation theory, at 500 eV and Γ. They were interpolated to 4×4×4 wavevectors, with the long-ranged forces of the Born charges. A mode's diffusivity sums its couplings to the others by the heat flux, and we gave that sum's delta function a Gaussian's standard deviation of 1.1 to 1.2 meV, which is four spacings of the lower half of the modes. The modes have Bose–Einstein statistics, and the structure is frozen at every temperature. Anharmonicity, the long free paths of sound waves, any electrons' heat and a film's interfaces are left out.", "known_error": "It usually reads low, and it failed its check on films. For about 55 bulk oxide glasses at room temperature, it gave a median 0.8 of the measured value, and 0.65 to 1.1 for eight in ten. About a quarter of those were measured as diffusivities, which we multiplied by our own heat capacities. For 19 oxide and nitride films the median was 0.8 too, but that range was 0.5 to 1.6, and it predicted the changes between one laboratory's films no better than assuming none. In–Zn and In–Ga–Zn oxides read 0.45 to 0.75, and no oxide of Hf or Zr could be checked. Other temperatures are nearly unchecked, and the cold values can be much lower still, as Si₃N₄'s was at 100 K.", "numerical_tests": "In tests on three to fourteen oxide cells each, other k-points, a higher cutoff or HSE06 moved the value at 300 K by under 2%. Twice the atoms moved Al₂O₃'s by 2%, and SiO₂'s by −1 ± 8%. VASP's force constants, with our own sum, agreed within 3% in two cells.", "cautions": ["Some of these results are doubtful; see the notes after them."], "at_300_k_w_per_m_k": 0.855, "its_standard_error_over_the_cells": 0.008, "by_cell_at_300_k_w_per_m_k": {"1": 0.841, "2": 0.829, "3": 0.84, "4": 0.869, "5": 0.871, "6": 0.879}, "thermal_diffusivity_at_300_k_mm2_per_s": 0.332, "by_temperature_w_per_m_k": {"100 K": 0.396, "150 K": 0.561, "200 K": 0.69, "250 K": 0.785, "300 K": 0.855, "400 K": 0.943, "500 K": 0.993, "600 K": 1.02}, "notes_on_the_results": {"cautions": ["In cell 4, the Bragg reflections are near or over our limit for a glass, so there may be some crystalline order."]}}, "minimum_thermal_conductivity": {"method": "Cahill and Pohl's formula, for comparison, with the speeds of sound from Voigt's averages of VASP's r²SCAN+rVV10 elastic constants. For those a learned potential proposed how the ions follow a strain.", "known_error": "For about 75 oxides and nitrides, the value at 300 K was a median 1.0 times the measured one, and 0.7 to 1.6 for eight in ten. Such cells' Young's moduli average about a fifth under the measured ones, so the speeds are probably a tenth low.", "longitudinal_and_transverse_speeds_km_per_s": [4.93, 2.58], "at_300_k_w_per_m_k": 0.96, "at_high_temperature_w_per_m_k": 1.1}, "thermodynamics": {"method": "Our harmonic sums over the same r²SCAN+rVV10 modes of our DFT code, at constant volume.", "known_error": "They weren't checked against measurements. They leave out anharmonicity, expansion, the glass transition and the configurational entropy.", "heat_capacity_j_per_g_k": {"100 K": 0.127, "150 K": 0.193, "200 K": 0.245, "250 K": 0.284, "300 K": 0.313, "400 K": 0.35, "500 K": 0.371, "600 K": 0.384}, "vibrational_entropy_at_300_k_j_per_k_and_mole_of_atoms": 19.5, "zero_point_energy_mev_per_atom": 69.5}, "vibrations": {"method": "Our sums over the same harmonic r²SCAN+rVV10 modes and Allen–Feldman diffusivities of our DFT code, with the cells pooled. A participation ratio is 1 where all atoms share a mode's energy equally.", "known_error": "They weren't checked against measurements. In four cells of various glasses, VASP's wavenumbers agreed within about 5 cm⁻¹ (root mean square). So small a cell describes the lowest band poorly, and overstates a localised mode's participation ratio.", "columns": ["per cent of the modes", "their mean diffusivity in mm²/s", "per cent of the conductivity at 300 K", "their mean participation ratio at Γ", "per cent of the infrared intensity at Γ, by the Born charges of every cell"], "by_wavenumber_per_cm": {"0 to 50": [1.6, 0.869, 5.7, 0.18, 0.1], "50 to 100": [7.5, 0.462, 13.7, 0.21, 0.7], "100 to 150": [9.6, 0.36, 13.5, 0.25, 1.3], "150 to 200": [8.4, 0.306, 9.8, 0.32, 3.5], "200 to 250": [8.0, 0.271, 7.9, 0.38, 6.9], "250 to 300": [7.1, 0.284, 7.1, 0.38, 9.2], "300 to 350": [7.3, 0.301, 7.2, 0.37, 11.9], "350 to 400": [7.1, 0.323, 7.1, 0.37, 13.0], "400 to 450": [7.3, 0.326, 6.8, 0.36, 13.4], "450 to 500": [6.9, 0.299, 5.5, 0.34, 9.1], "500 to 550": [6.3, 0.289, 4.4, 0.31, 9.7], "550 to 600": [5.8, 0.284, 3.6, 0.3, 5.9], "600 to 650": [4.4, 0.296, 2.6, 0.28, 5.2], "650 to 700": [3.3, 0.297, 1.7, 0.27, 3.1], "700 to 750": [3.3, 0.292, 1.6, 0.25, 2.2], "750 to 800": [3.0, 0.266, 1.1, 0.22, 2.0], "800 to 850": [2.0, 0.172, 0.4, 0.14, 1.2], "850 to 900": [0.9, 0.107, 0.1, 0.07, 1.0], "900 to 950": [0.2, 0.166, 0.0, 0.03, 0.7]}}, "dielectric_response": {"method": "Perturbation theory in r²SCAN+rVV10 by our DFT code, on a shifted 2×2×2 mesh, with the ions' part from the harmonic modes at Γ. One soft mode can dominate that part in a cell, so these are medians over every cell.", "known_error": "These weren't themselves checked against measurements. In 356 oxide cells both constants were a median 2% above those of a method in VASP, whose static constant erred by about 25% against measured oxides. That one was 1.6 to 1.8 times too high for five of nine films with much La or Zr, and only 0.4 to 0.6 of the four highest measured constants, those of Nb₂O₅, SrTa₂O₆, LaLuO₃ and a bismuth borate.", "electronic_dielectric_constant": 4.62, "static_dielectric_constant": 20.9, "mean_born_charges_e": {"Hf": 5.12, "O": -2.53, "Ti": 4.91}}, "run_times": ["r²SCAN+rVV10 relaxation, perturbation theory with a field and Allen–Feldman sums in our DFT code, 6 runs (99 to 102 atoms): 730 to 861 s each on 16 vCPUs (AMD EPYC)."]}